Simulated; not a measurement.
{"formula": "Mg2PuIrO8", "space_group": "Cmmm", "property": "magnetic ground state among collinear orders", "method": {"name": "r²SCAN", "program": "dft", "known_error": "On compounds of Ce, Yb and the actinides in our tests, it told rightly whether a magnet has a net moment or is an antiferromagnet in 29 of 41, and gave moments to 30 of 43 that have no magnetic order."}, "notes": ["The moments are spins alone, and a site's is that within a sphere whose radius is about 0.4 of its atom's shortest bond. That holds only a third to three quarters of a 4d or 5d ion's spin.", "A label such as O1 counts that element's sites, in the structure's order.", "The values with spin–orbit coupling rest on a further run, with no atom moved and the spins started along c. All the others leave it out. A small change in an actinide's spin doesn't show that the coupling matters little.", "A partly filled 5f shell has several states in r²SCAN, and a calculation can end in one that is up to 0.1 eV per atom above the lowest, with another gap and another ranking of the magnetic orders.", "The moments on plutonium are the spins alone, without the orbital moment, which opposes the spin and is usually as large or larger. The real moments on plutonium, and their order, may be quite different, or they may vanish.", "The fillings of the 5f orbitals in these states weren't compared, so some of the difference between them may not be a coupling of the spins.", "r²SCAN puts the filled 5f levels of plutonium too high and the empty ones too low, so the real gap may be much wider than r²SCAN's, as it was by 1.5 to 2 eV in our tests of three dioxides.", "The ground state's two gaps alone don't show whether spin–orbit coupling has inverted the bands.", "The magnetic orders were compared without spin–orbit coupling, which is strong on Ir, and can change which is lowest."], "caution": "Some of these results are doubtful; see the notes after them.", "structure": {"cell": {"a": 6.492, "b": 6.816, "c": 6.223}, "sites": [["Mg", "4k", 0, 0, 0.2636], ["Pu", "2b", 0.5, 0, 0], ["Ir", "2c", 0.5, 0, 0.5], ["O", "4g", 0.2064, 0, 0], ["O", "4h", 0.2121, 0, 0.5], ["O", "8n", 0, 0.3055, 0.26]], "relaxed_in": "r²SCAN", "starting_structure": "a calculated one from the Alexandria database"}, "values": {"magnetic_order": "antiferromagnetic", "kind_of_order_is_decided_in_this_method": true, "net_moment_μB_per_formula_unit": 0.0, "site_moments_μB": {"Pu": [1.31, -1.31], "Ir": [0.76, -0.76], "O1": [0.09, -0.09], "O2": [0.32, -0.32], "O3": [0.1, -0.1]}, "with_spin_orbit": {"sizes_of_spin_moments_μB": {"Pu": 1.14, "Ir": 0.69, "O": {"from": 0.07, "to": 0.3}}}, "without_it_on_the_same_k_points": {"sizes_of_spin_moments_μB": {"Pu": 1.31, "Ir": 0.76, "O": {"from": 0.09, "to": 0.32}}}, "list_of_orders": [{"order": "the ground state's order (spins opposed in all of the Ir–Pu pairs at 3.10 Å and all of the Pu–Pu pairs at 4.71 Å)", "energy_meV_per_magnetic_atom": -24}, {"order": "spins opposed in all of the Ir–Pu pairs at 3.10 Å and half of the Pu–Pu pairs at 4.71 Å", "energy_meV_per_magnetic_atom": -19.8}, {"order": "spins opposed in half of the Ir–Pu pairs at 3.10 Å and half of the Pu–Pu pairs at 4.71 Å", "energy_meV_per_magnetic_atom": -13.4}, {"order": "Ir opposed to Pu (spins opposed in all of the Ir–Pu pairs at 3.10 Å and none of the Pu–Pu pairs at 4.71 Å)", "energy_meV_per_magnetic_atom": -9.6}, {"order": "parallel spins", "energy_meV_per_magnetic_atom": 0}]}, "ground_state": {"method": "r²SCAN", "program": "dft", "energy_above_hull_meV_per_atom": 37}, "notes_on_the_results": {"notes": ["By their coarse meshes of k-points, the list's energies can be several meV off.", "Spins are opposed in all of the Ir–Pu pairs at 3.11 Å. The spins form alternating (011) layers, 2.3 Å apart.", "This is the lowest state found from 11 collinear starts. The list's distances and energies, per Pu or Ir atom, are from rougher runs with fewer k-points, on the structure relaxed from parallel spins. With the two compared states relaxed and with the full k-points, this state lies 25 meV per Pu or Ir atom below parallel spins. The list leaves out further states, from −12.6 up."]}}